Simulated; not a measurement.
{"formula": "RbLaIn2Cl6", "space_group": "R3", "property": "band gap", "method": {"name": "HSE06, without phonons or spin–orbit coupling, but for the values that name the coupling", "program": "dft"}, "notes": ["Coordinates of k are in the reciprocal axes of the conventional cell."], "caution": "The crystal's structure or ground state is in some doubt; see the notes after the results.", "structure": {"cell": {"a": 8.09, "c": 17.331}, "sites": [["Rb", "3a", 0, 0, 0], ["La", "3a", 0, 0, 0.47], ["In", "3a", 0, 0, 0.2368], ["In", "3a", 0, 0, 0.754], ["Cl", "9b", 0.0109, 0.7521, 0.3586], ["Cl", "9b", -0.0079, 0.3987, 0.2044]], "relaxed_in": "r²SCAN+rVV10", "starting_structure": "a calculated one from the Alexandria database"}, "values": {"band_gap_eV": 4.23, "gap_type": "indirect", "valence_top_at": "zone-boundary point k = (0, 0, 1.5)", "conduction_bottom_at": "zone-boundary point k = (0, 0.5, 1)", "least_direct_gap_eV": 4.39, "least_direct_gap_at": "zone-boundary point k = (0, 0.5, 1)", "band_gap_with_spin_orbit_eV": 4.17}, "ground_state": {"method": "r²SCAN+rVV10", "program": "dft", "energy_above_hull_meV_per_atom": 94, "band_gap_eV": 3.52, "magnetic_order": "none"}, "notes_on_the_results": {"notes": ["The gap with spin–orbit coupling is HSE06's, less the 0.06 eV that the coupling takes from the gap in r²SCAN on this structure.", "The remaining notes are on the crystal's structure and ground state.", "The crystal's relaxation moved far from the starting structure."], "on_the_method": {"known_error": "In our tests on ten ionic halides to which it gave 4 to 6 eV, HSE06 was 1.1 to 2.6 eV narrower than the measured band gap."}}, "run_times": {"this_property": ["HSE06 single point with band energies (10 atoms, 3×3×3 k-mesh, bands at 4 k-points): 26 s on 16 vCPUs (Intel Xeon).", "r²SCAN single point, 2 runs (10 atoms): 9 s (3×3×3 k-mesh) and 29 s (5×5×5 k-mesh) on 4 vCPUs (Intel Xeon).", "r²SCAN single point with band energies, 3 runs (10 atoms, 3×3×3 k-mesh): from 15 s (bands at 15 k-points) to 22 s (bands at 48 k-points) on 4 vCPUs (Intel Xeon), summing to 55 s.", "r²SCAN+SOC single point with band energies (10 atoms, 3×3×3 k-mesh, with a search for the band edges over many further k-points): 39 s on 16 vCPUs (Intel Xeon).", "Together these used 24 vCPU-minutes.", "Of these, the runs added for a study of the band edges with spin–orbit coupling (methods run: r²SCAN, r²SCAN+SOC) used 17 vCPU-minutes.", "A calculation may also rest on runs that weren't added for it."]}}